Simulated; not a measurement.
{"material": "GaN with Mg on 25% of the cation sites and Ge on 25% of the cation sites, stress-free", "wanted": "its permittivity, stiffness and piezoelectric constants", "series": ["GaN with 12 Mg on cation sites and 12 X on cation sites, in a cell of 48 formula units, stress-free: the element X changes", "GaN with 12 X on cation sites and 12 Ge on cation sites, in a cell of 48 formula units, stress-free: the element X changes", "GaN with n Mg on cation sites and n Ge on cation sites, in a cell of 48 formula units, stress-free: the number n changes"], "method": "Plane-wave PAW DFT in our DFT code, at 0 K, in a neutral periodic cell of 48 formula units, Ga24Mg12Ge12N48, with a smooth cutoff centred at 570 eV (510 in HSE06). Structures were searched with the learned potential PET-MAD, and relaxed on the forces of r²SCAN+rVV10. The cations are in one fixed quasi-random arrangement. The cell's a and c are relaxed, and it keeps its hexagonal shape. Values in r²SCAN, PBEsol, LDA and HSE06 are each relaxed again in that functional, on its own lattice. Gaps are between the last filled and the first empty level on four k-points that include Γ, after a search for lower electronic states. Optical permittivities and Born charges are by perturbation theory, on k-points that our DFT code refines. The ions' harmonic response, the stiffness and the Berry phases are by finite differences on a shifted 2×2×2 k-mesh, and in HSE06 on those four points.", "definitions": "Permittivities are relative and at fixed strain, stiffnesses are at fixed field, and piezoelectric constants are the proper ones. All are those of one domain, with no part from moving walls, hopping defects or a change of phase. Axis 3 is c, from a cation to the anion that it bonds along c, and the tensors are averaged about it. d33f = e33/C33 and e31f = e31 − e33·C13/C33 are a clamped film's, kt² = e33²/(e33² + ε₀·ε33·C33), and the sound speed is the longitudinal one at open circuit. The effective polar frequency is that at which one vibration with all the Born charges' strength would give the ions' part of the permittivity. The shifts are means along axis 3, for a field or a strain along it, and linearity is tested only there. Coordinations are Hoppe's effective ones.", "known_errors": ["Mean errors of r²SCAN+rVV10 against measurements at room temperature, with marks that were set beforehand: undoped wurtzites' stiffness, 5% on 15 values (mark 10%); undoped wurtzites' piezoelectric constants, 17% on 6 values (mark 20%); undoped wurtzites' static permittivity, 8% on 5 values (mark 15%); d33 in wurtzite alloys other than AlScN, 57% on 4 values (mark 30%), which misses; their gain in d33, 37% on 6 changes with doping (mark 50%); wurtzites' optical permittivity, 12% on 11 values (mark 10%) and 37% on 5 changes with doping (mark 50%), which misses.", "For GaN alone, the sizes were off by these amounts: static permittivity +0 to +1% (2 values); stiffness −2 to +5% (5 values); optical permittivity +1% (1 value).", "Most alloys' measured values are films' or resonators', and laboratories differ by up to about half, so that error may not all be the method's. Strained films, GaN's piezoelectric constants and hosts other than AlN, GaN and ZnO weren't checked against measurements.", "Against denser k-meshes, in three alloys, the semilocal permittivities, stiffnesses and e33 moved by 0.2% at most, and the shears' e by under 2%.", "In 8 polar cells VASP, along our DFT code's patterns of shifts, differed on average by 12.6% in the ions' part of ε33, 1.2% in e33 and 0.3% in C33.", "In 12 nitride alloys, the standard deviation between two or three quasi-random arrangements was 0 to 8% in e33, 1 to 12% in d33f and 0 to 5% in ε33."], "phases": {"wurtzite": {"static_permittivity_33": {"r²SCAN+rVV10": 10.51, "r²SCAN": 10.59, "PBEsol": 11.31, "LDA": 10.83, "HSE06": 10.23}, "static_permittivity_11": {"r²SCAN+rVV10": 9.59, "r²SCAN": 9.66, "PBEsol": 10.29, "LDA": 9.89, "HSE06": 9.33}, "optical_permittivity_33": {"r²SCAN+rVV10": 5.4, "r²SCAN": 5.39, "PBEsol": 5.96, "LDA": 5.75, "HSE06": 5.06}, "optical_permittivity_11": {"r²SCAN+rVV10": 5.23, "r²SCAN": 5.22, "PBEsol": 5.76, "LDA": 5.56, "HSE06": 4.92}, "e33_C_per_m2": {"r²SCAN+rVV10": 0.95, "r²SCAN": 0.89, "PBEsol": 0.93, "LDA": 1.0, "HSE06": 0.93}, "e31_C_per_m2": {"r²SCAN+rVV10": -0.44, "r²SCAN": -0.41, "PBEsol": -0.44, "LDA": -0.48, "HSE06": -0.42}, "e15_C_per_m2": {"r²SCAN+rVV10": -0.3, "r²SCAN": -0.27, "PBEsol": -0.29, "LDA": -0.32, "HSE06": -0.28}, "d33_pm_per_V": {"r²SCAN+rVV10": 3.9, "r²SCAN": 3.7, "PBEsol": 4.1, "LDA": 4.2, "HSE06": 3.8}, "d31_pm_per_V": {"r²SCAN+rVV10": -1.9, "r²SCAN": -1.7, "PBEsol": -2.0, "LDA": -2.0, "HSE06": -1.8}, "d15_pm_per_V": {"r²SCAN+rVV10": -3.4, "r²SCAN": -3.0, "PBEsol": -3.6, "LDA": -3.8, "HSE06": -3.1}, "d33f_pm_per_V": {"r²SCAN+rVV10": 2.87, "r²SCAN": 2.71, "PBEsol": 2.99, "LDA": 3.01, "HSE06": 2.81}, "e31f_C_per_m2": {"r²SCAN+rVV10": -0.71, "r²SCAN": -0.65, "PBEsol": -0.7, "LDA": -0.76, "HSE06": -0.68}, "thickness_coupling_kt2_percent": {"r²SCAN+rVV10": 2.9, "r²SCAN": 2.5, "PBEsol": 2.7, "LDA": 3.0, "HSE06": 2.8}, "C33_GPa": {"r²SCAN+rVV10": 331, "r²SCAN": 328, "PBEsol": 310, "LDA": 331, "HSE06": 332}, "C11_GPa": {"r²SCAN+rVV10": 314, "r²SCAN": 311, "PBEsol": 293, "LDA": 312, "HSE06": 317}, "C12_GPa": {"r²SCAN+rVV10": 121, "r²SCAN": 117, "PBEsol": 114, "LDA": 123, "HSE06": 119}, "C13_GPa": {"r²SCAN+rVV10": 94, "r²SCAN": 90, "PBEsol": 89, "LDA": 96, "HSE06": 93}, "C44_GPa": {"r²SCAN+rVV10": 88, "r²SCAN": 88, "PBEsol": 81, "LDA": 85, "HSE06": 91}, "sound_speed_along_c_km_per_s": {"r²SCAN+rVV10": 8.05, "r²SCAN": 8.02, "PBEsol": 7.81, "LDA": 7.98, "HSE06": 8.07}, "gap_eV": {"r²SCAN+rVV10": 1.56, "r²SCAN": 1.55, "PBEsol": 1.1, "LDA": 1.28, "HSE06": 2.46}, "lattice_constants_A": {"r²SCAN+rVV10": [3.208, 5.18], "r²SCAN": [3.215, 5.192], "PBEsol": [3.217, 5.195], "LDA": [3.186, 5.149], "HSE06": [3.214, 5.181]}, "what_explains_them_in_r²SCAN+rVV10": {"c_over_a": 1.615, "mean_u": 0.3785, "least_and_most_buckling_of_a_column_A": [0.53, 0.73], "volume_per_cation_site_A3": 23.09, "density_g_per_cm3": 5.257, "by_element": {"Ga": {"coordination": 3.9, "bond_A": 1.944, "bader_charge_e": 1.66, "born_charge_11_33_e": [2.65, 2.76], "shift_against_N_pm_per_MV_per_cm": 0.25, "shift_against_N_pm_per_percent_of_strain": 0.81}, "Mg": {"coordination": 3.9, "bond_A": 2.043, "bader_charge_e": 1.7, "born_charge_11_33_e": [1.87, 2.0], "shift_against_N_pm_per_MV_per_cm": 0.24, "shift_against_N_pm_per_percent_of_strain": 1.39}, "Ge": {"coordination": 3.8, "bond_A": 1.87, "bader_charge_e": 2.05, "born_charge_11_33_e": [3.09, 3.21], "shift_against_N_pm_per_MV_per_cm": 0.22, "shift_against_N_pm_per_percent_of_strain": 0.63}, "N": {"coordination": 3.8, "bond_A": 1.94, "bader_charge_e": -1.77, "born_charge_11_33_e": [-2.56, -2.68]}}, "largest_shear_stress_that_the_held_shape_leaves_GPa": 0.3, "effective_polar_frequency_11_33_per_cm": [541, 522], "ions'_part_of_the_permittivity_33": {"linear": 5.11, "between fields of ±1 MV/cm": 5.11}, "with_the_ions_clamped": {"e33_C_per_m2": -0.69, "C33_GPa": 423}, "ions'_part_of_e33_C_per_m2": {"linear": 1.64, "between strains of ±0.5%": 1.64}}}}, "changes": {"from": "GaN, stress-free", "the wurtzite phase's static permittivity along c": {"r²SCAN+rVV10": -0.03, "r²SCAN": -0.04, "PBEsol": 0.12, "LDA": 0.13, "HSE06": -0.05, "methods_agree_on_the_sign": "too close to tell"}, "the wurtzite phase's e33, in C/m²": {"r²SCAN+rVV10": 0.16, "r²SCAN": 0.16, "PBEsol": 0.18, "LDA": 0.19, "HSE06": 0.16, "methods_agree_on_the_sign": "yes"}, "the wurtzite phase's d33 with its plane clamped, in pm/V": {"r²SCAN+rVV10": 0.91, "r²SCAN": 0.89, "PBEsol": 1.03, "LDA": 1.03, "HSE06": 0.89, "methods_agree_on_the_sign": "yes"}, "the wurtzite phase's thickness coupling kt², in %": {"r²SCAN+rVV10": 1.3, "r²SCAN": 1.1, "PBEsol": 1.2, "LDA": 1.3, "HSE06": 1.2, "methods_agree_on_the_sign": "yes"}, "the wurtzite phase's C33, in GPa": {"r²SCAN+rVV10": -73, "r²SCAN": -71, "PBEsol": -72, "LDA": -78, "HSE06": -69, "methods_agree_on_the_sign": "yes"}}, "r²SCAN+rVV10_structure_of_the_wurtzite_phase": {"cell_A": [[9.625, 0.0, 0.0], [0.0, 11.114, 0.0], [0.0, 0.0, 10.361]], "fractional_positions": {"Ga": "0.9970 0.9957 0.0010; 0.1719 0.2477 0.0023; 0.0006 0.0016 0.5010; 0.1672 0.2486 0.5027; 0.0005 0.1679 0.7501; 0.1630 0.4134 0.7476; 0.9952 0.6661 0.2494; 0.0023 0.4999 0.5046; 0.0009 0.6649 0.7489; 0.3287 0.1638 0.2491; 0.4974 0.4170 0.2529; 0.4961 0.2471 0.5044; 0.4999 0.9263 0.2513; 0.4977 0.9174 0.7505; 0.8353 0.2493 0.9965; 0.6681 0.9994 0.5022; 0.8384 0.2461 0.5027; 0.6652 0.1695 0.7491; 0.8321 0.4166 0.7480; 0.6641 0.4983 0.9985; 0.8331 0.9215 0.2534; 0.6660 0.4983 0.5053; 0.8347 0.7555 0.5027; 0.6674 0.6671 0.7491", "Mg": "0.0042 0.1634 0.2454; 0.1689 0.4139 0.2487; 0.1654 0.9181 0.2438; 0.1674 0.9161 0.7501; 0.3355 0.0000 0.9954; 0.3316 0.0007 0.5016; 0.3380 0.1655 0.7466; 0.5030 0.4141 0.7502; 0.3329 0.4971 0.0000; 0.3323 0.6679 0.7467; 0.6687 0.0010 0.9973; 0.8316 0.7524 0.9959", "Ge": "0.0013 0.4971 0.9974; 0.1703 0.7496 0.0003; 0.1565 0.7560 0.5048; 0.5020 0.2525 0.9980; 0.4976 0.7496 0.9931; 0.3340 0.6614 0.2479; 0.3293 0.4940 0.5078; 0.5038 0.7549 0.5021; 0.6667 0.1681 0.2509; 0.8311 0.4172 0.2501; 0.6681 0.6681 0.2514; 0.8364 0.9222 0.7515", "N": "0.9880 0.9931 0.1834; 0.1746 0.2485 0.1838; 0.0009 0.1670 0.4430; 0.1692 0.4236 0.4454; 0.9886 0.0028 0.6881; 0.1590 0.2523 0.6885; 0.0011 0.1660 0.9402; 0.1537 0.4163 0.9387; 0.9845 0.4996 0.1826; 0.1710 0.7328 0.1862; 0.0002 0.6665 0.4384; 0.1571 0.9062 0.4419; 0.9951 0.5006 0.6897; 0.1567 0.7429 0.6781; 0.0123 0.6583 0.9423; 0.1586 0.9035 0.9495; 0.3421 0.0012 0.1938; 0.5098 0.2518 0.1890; 0.3334 0.1762 0.4352; 0.4956 0.4233 0.4419; 0.3409 0.9935 0.6943; 0.5119 0.2479 0.6819; 0.3445 0.1789 0.9446; 0.5078 0.4107 0.9498; 0.3429 0.5077 0.1977; 0.5024 0.7449 0.1889; 0.3342 0.6695 0.4380; 0.5102 0.9066 0.4373; 0.3274 0.4963 0.6825; 0.5101 0.7497 0.6772; 0.3332 0.6747 0.9470; 0.5065 0.9014 0.9381; 0.6679 0.0093 0.1978; 0.8200 0.2603 0.1895; 0.6676 0.1683 0.4327; 0.8336 0.4187 0.4319; 0.6737 0.9981 0.6907; 0.8328 0.2523 0.6898; 0.6646 0.1773 0.9395; 0.8375 0.4226 0.9413; 0.6707 0.5051 0.1968; 0.8235 0.7482 0.1978; 0.6616 0.6675 0.4350; 0.8322 0.9171 0.4415; 0.6767 0.5068 0.6866; 0.8341 0.7563 0.6924; 0.6524 0.6618 0.9389; 0.8379 0.9191 0.9257"}}, "run_times": ["one phase's search with PET-MAD, and its r²SCAN+rVV10 relaxations in our DFT code, 2 runs (96 atoms): 140 to 198 s each on 8 vCPUs (Intel Xeon).", "r²SCAN+rVV10 relaxations and responses to fields and strains, for 1 phase, in our DFT code (96 atoms): 13,553 s on 16 vCPUs (Intel Xeon).", "the phases relaxed again in r²SCAN, in our DFT code, with steps from PET-MAD (96 atoms): 91 s on 8 vCPUs (Intel Xeon).", "r²SCAN relaxations and responses to fields and strains, for 1 phase, in our DFT code (96 atoms): 9,385 s on 16 vCPUs (Intel Xeon).", "the phases relaxed again in PBEsol, in our DFT code, with steps from PET-MAD (96 atoms): 32 s on 8 vCPUs (Intel Xeon).", "PBEsol relaxations and responses to fields and strains, for 1 phase, in our DFT code (96 atoms): 6,159 s on 16 vCPUs (Intel Xeon).", "the phases relaxed again in LDA, in our DFT code, with steps from PET-MAD (96 atoms): 56 s on 8 vCPUs (Intel Xeon).", "LDA relaxations and responses to fields and strains, for 1 phase, in our DFT code (96 atoms): 3,664 s on 16 vCPUs (Intel Xeon).", "HSE06 relaxations and responses to fields and strains, for 1 phase, in our DFT code (96 atoms): 13,160 s on 16 vCPUs (Intel Xeon)."]}